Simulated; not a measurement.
{"formula": "PtSnO4", "space_group": "I4_1md", "property": "relaxed structure and formation energy", "method": {"name": "r²SCAN", "program": "our DFT code", "known_error": "On oxides and halides in our tests, it missed measured formation enthalpies by 0.07 eV per atom and volumes by 1% on average. Its competing phases and elements may have used one too. Put on one zero, their energies agreed within 0.13 meV per atom in nine of ten, but about one magnetic run in fifty ended in another state."}, "notes": ["A learned potential took the relaxation's first steps, and DFT finished it. No distortion of lower symmetry was looked for, except any that an order of spins or orbitals brings, so the crystal may be unstable against one.", "The values with spin–orbit coupling rest on a further run, with no atom moved. All the others leave it out. In our tests on six compounds, our DFT code and VASP differed by 0.01 eV per atom on average in the coupling's effect on the formation energy.", "The hull is built from a list of measured and predicted phases of these elements, in the same method. Most of those were relaxed by a learned potential and then loosely by DFT, which in a few left the potential's cell as it was.", "In our tests the cohesive energies of 22 transition metals missed by 0.4 eV per atom on average, and a compound carries its elements' errors in proportion.", "A label such as O1 counts that element's sites, in the structure's order.", "The formation energy is relative to fcc Pt, grey Sn and O₂ molecules.", "In our tests on compounds of Rh, Ir, Pd, Pt or Au with oxygen or a halogen, the gap in r²SCAN was typically 30 to 50% narrower than HSE06's, which may itself be too wide."], "structure": {"cell": {"a": 6.564, "c": 6.4}, "sites": [["Pt", "4a", 0, 0, 0], ["Sn", "4a", 0, 0, 0.4945], ["O", "8b", 0, 0.3073, 0.0001], ["O", "8b", 0, 0.309, 0.4929]], "relaxed_in": "r²SCAN", "before_relaxation": {"source": "a calculated one, made by putting other elements into a structure from the Materials Project or the Crystallography Open Database and relaxing it with the learned potential PET-OMat", "space_group": "I4_1md", "cell": {"a": 6.649, "c": 6.47}, "sites": [["Pt", "4a", 0, 0, 0], ["Sn", "4a", 0, 0, 0.4942], ["O", "8b", 0, 0.3075, 0], ["O", "8b", 0, 0.3099, 0.492]]}}, "values": {"formation_energy_eV_per_atom": -1.229, "energy_above_hull_meV_per_atom": 18, "cohesive_energy_eV_per_atom": 4.61, "band_gap_eV": 1.26, "gap_is_direct": false, "least_direct_gap_eV": 1.29, "density_g_per_cm3": 9.1, "volume_Å3_per_atom": 11.49, "magnetic_order": "none", "formation_energy_with_spin_orbit_eV_per_atom": -1.242, "band_gap_with_spin_orbit_eV": 1.29, "least_direct_gap_with_spin_orbit_eV": 1.36, "dimensions_of_bonding": 3, "is_polar": true, "nearest_neighbours_Å": {"Pt–O": 2.0, "Sn–O": 2.03}, "neighbours": {"Pt": "6 O (2 at 2.00, 2 at 2.02 and 2 at 2.04 Å) [PtO₆ octahedron, angles 77 to 103°]", "Sn": "6 O (2 at 2.03, 2 at 2.04 and 2 at 2.07 Å) [SnO₆ octahedron, angles 75 to 104°]", "O1": "2 Pt at 2.02 and 2.04 Å and 1 Sn at 2.07 Å", "O2": "1 Pt at 2.00 Å and 2 Sn at 2.03 and 2.04 Å"}, "shortest_distances_of_other_pairs_Å": {"Pt–Sn": 3.16, "Pt–Pt": 3.65, "Sn–Sn": 3.65}, "lowest_mixture_of_other_formulas": [{"formula": "PtO2", "space_group": "Pnnm", "share_of_atoms": 0.5, "formation_energy_eV_per_atom": -0.625, "structure_is_from": "the Materials Project"}, {"formula": "SnO2", "space_group": "P4_2/mnm", "share_of_atoms": 0.5, "formation_energy_eV_per_atom": -1.869, "structure_is_from": "the Materials Project"}], "energy_above_that_mixture_meV_per_atom": 18}, "notes_on_the_results": {"notes": ["Through its 6 O, Pt shares edges with 2 Sn, and corners with 4 Pt (Pt–O–Pt 128°) and 4 Sn. Through its 6 O, Sn shares edges with 2 Pt, and corners with 4 Pt and 4 Sn (Sn–O–Sn 128°).", "Another structure of this formula, one from OQMD in space group Cmmm, lies 9 meV per atom above the crystal.", "No moments survive from a start with parallel spins.", "The band gap is indirect, from a point near k = (0, 0, 0.7) to a point near k = (0, 0, 0.86). At their nearest, the two edges' k-points lie 0.15 Å⁻¹ apart. The least direct gap lies at a point near k = (0, 0, 0.83). Here k is in the reciprocal axes of the conventional cell."]}, "run_times": {"relaxation_and_ground_state": ["The learned potential PET-MAD, first guess at the structure, which DFT may not use (12 atoms): 12 s on 4 vCPUs (AMD EPYC).", "Our DFT code, r²SCAN single point, 3 runs (12 atoms): from 7 s (4×4×4 k-mesh, spin-polarised) to 15 s (256 k-points) on 4 vCPUs, summing to 30 s.", "Our DFT code, r²SCAN relaxation (12 atoms, 4×4×4 k-mesh, 5 steps): 6 s on 4 vCPUs (Intel Xeon 6975P-C).", "Our DFT code, r²SCAN single point with band energies, 3 runs (12 atoms, 4×4×4 k-mesh): from 7 s (bands at 11 k-points) to 13 s (bands at 59 k-points) on 4 vCPUs (AMD EPYC), summing to 30 s.", "Our DFT code, r²SCAN+SOC single point with band energies (12 atoms, 45 k-points, bands at 11 k-points): 21 s on 4 vCPUs (AMD EPYC).", "Together these used 6.6 vCPU-minutes."]}}